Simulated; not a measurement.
{"formula": "Zr3Sn2", "space_group": "P4/mbm", "property": "optical response and colour of a metal", "method": {"name": "r²SCAN", "program": "dft", "known_error": "In our tests on 21 metals, its reflectance near 633 nm missed the measured one by 4 percentage points in the median, but by 19 to 28 in copper, TiN and AuAl₂, and in an earlier test by 38 in VN."}, "notes": ["The spectrum is that of independent particles, without local fields or spin–orbit coupling. The free electrons' damping isn't calculated, but taken as 0.1 eV. The transitions between bands are smeared by 0.1 eV, and their lifetimes, which would smooth peaks and dips, are left out.", "A reflectance is a flat surface's at normal incidence, and the colour is that of its mirror reflection in daylight. They and ε are means over polarisations. The film is free-standing and has that mean ε, and the sunlight is AM1.5G. The sphere is far smaller than the wavelength, and a value for a range is a mean over photon energy.", "The lowest plasmon is taken as the first energy at which ε₁ rises through zero with an ε₂ under 2, or under 5 if that zero is sharp. The strongest peak of energy loss can lie far higher. Over 8 eV ε₁ often grazes zero, so the plasmon can be many eV wide, and another zero could have counted. Its energy hasn't been tested against measurement."], "values": {"unscreened_plasma_energy_of_free_electrons_eV": 3.13, "least_unscreened_plasma_energy_over_polarisations_eV": 2.79, "polarisation_of_plasmon_and_onset": "along c", "lowest_plasmon_eV": 15.94, "interband_onset_eV": null, "reflectance_percent": {"450 nm": 45, "550 nm": 45, "633 nm": 50, "650 nm": 49}, "permittivity_at_633_nm": {"ε1": 3.3, "ε2": 19}, "interband_ε2": {"0.5 eV": 42, "0.75 eV": 34, "1 eV": 26, "1.25 eV": 25, "1.5 eV": 18, "2 eV": 18, "3 eV": 13, "5 eV": 9.6}, "colour_CIELAB": {"L*": 74, "a*": 3, "b*": 2, "C*": 4}, "sunlight_absorbed_by_an_opaque_piece_percent": 49, "daylight_through_a_10_nm_film_percent": 29, "width_of_hyperbolic_range_eV": 0.0, "absorption_of_a_small_sphere_in_water_um2_per_um3": {"400 to 700 nm": 15, "700 to 1350 nm": 6.2}, "mean_interband_ε2_from_800_to_2500_nm": 27}, "structure": {"cell": {"a": 7.665, "c": 3.887}, "sites": [["Zr", "2a", 0, 0, 0], ["Zr", "4h", 0.1673, 0.6673, 0.5], ["Sn", "4g", 0.3653, 0.8653, 0]], "relaxed_in": "r²SCAN", "starting_structure": "a calculated one from the Alexandria database"}, "ground_state": {"method": "r²SCAN", "program": "dft", "energy_above_hull_meV_per_atom": 65, "magnetic_order": "none"}, "notes_on_the_results": {"notes": ["The free electrons' plasma energy is 3.13 eV (2.8 across c and 3.7 along c). The plasmon is given for light polarised along c, where the crystal conducts best. That polarisation's ε₁ first rises through zero at 1.03 eV, but with an ε₂ of 20 that is too damped to count as a plasmon. The lowest zero that is sharp, or has little loss, is the plasmon at 15.94 eV.", "Up to 8 eV, the mean ε₂ of the transitions between bands has a local peak of 13 at 5.7 eV. For light polarised along c, the ε₂ of the transitions between bands is already over 1 at 0.3 eV, the lowest energy that is looked at, so no onset is given. A clear window, in which it stays under 1 just above the plasmon, is looked for only where the plasmon lies under 5 eV.", "At 633 nm, depending on the polarisation, it reflects 48% across c and 53% along c, a contrast of 5 points.", "The absorption of a small sphere of it in water has no strong, clear peak between 0.5 and 5 eV, but rises to 43 μm² per μm³ by 5 eV. The sphere's plasmon needs ε₁ near −3.5 and a small ε₂.", "From 0.67 eV to 1.02 eV, ε₁ is negative for one polarisation and positive for another, and that is the widest of several such stretches. But to count as hyperbolic it has to be larger in size than ε₂ in both, and no such range is 0.05 eV wide. Within that stretch it comes nearest at 0.76 eV, where ε is 2.1 + 40i across c and −1.9 + 28i along c."]}, "run_times": {"this_property": ["r²SCAN single point with independent-particle optics (10 atoms, 252 k-points, 63-point k-mesh for the optics, 161 bands, k·p interpolation between the k-points): 61 s on 4 vCPUs (AMD EPYC)."]}}